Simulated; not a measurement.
{"formula": "MgCo3P2", "space_group": "C2/m", "property": "orbital make-up of the electronic states", "method": {"name": "r²SCAN, with Löwdin's projections of the states", "program": "our DFT code", "known_error": "In our tests on 61 crystals, our DFT code and VASP agreed within 0.05 eV on a centre and 1 point on a share nine times in ten, but another choice of orbitals often changes a share by 10 to 60% of itself, and typically moves a centre by 0.1 eV, or by 0.3 for an early metal's d and 0.7 for a metal's p."}, "notes": ["Our DFT code projects the states on free atoms' orbitals, made orthogonal by Löwdin's method, and our own script averages over energy, so counts and shares are approximate.", "A shell's centre is the mean energy of the middle 80% of its filled states, over all its element's atoms, and its marks are the means around their 10% and 90% points. Its count includes its share of the bonds, so a formally empty shell has one too.", "Energies are from the Fermi level, and states are counted down to −12 eV, or −17 for P 3p. A shell may have gaps between its marks, so its centre is a mean and needn't be a level. Weight in a distant band can pull a mark far out, and the centre too.", "Densities of states are of both spins, and are converged to about 5%, except beside narrow peaks and in dips. Those at the Fermi level are averaged over about 0.1 eV, so beside a steep edge they take in its tail.", "The rest of the states lies in shells that aren't named, such as most elements' outer s, or in no orbital, as between the atoms. Most metals' empty p shells aren't projected on, so their neighbours' counts and shares take in part of that weight.", "The remaining notes are on the crystal's structure and ground state.", "r²SCAN puts the magnetic metals Cr, Fe and Co too low in energy beside many of their compounds, so one that has been made can seem unstable, most of all where that element is among its competing phases."], "values": {"filled_shells": {"Co 3d": {"electrons_per_atom": 8.0, "centre_eV": -2.0, "lower_mark_eV": -4.7, "upper_mark_eV": -0.6}, "P 3p": {"electrons_per_atom": 3.9, "centre_eV": -5.21, "lower_mark_eV": -7.3, "upper_mark_eV": -2.3}}, "states_at_the_fermi_level_per_eV_per_atom": 0.43, "mean_states_per_eV_per_atom_in_ranges_from_the_fermi_level": {"−1.5 to 0 eV": 1.23, "−0.3 to 0 eV": 0.57, "0 to 0.3 eV": 0.42, "0 to 1.5 eV": 0.44}, "shares_at_the_fermi_level_percent": {"Co 3d": 77, "P 3p": 14, "the rest": 9}, "states_at_the_fermi_level_per_eV_per_atom_of_its_element": {"Co 3d": 0.66, "P 3p": 0.18}}, "structure": {"cell": {"a": 14.462, "b": 3.542, "c": 8.818, "beta": 107.47}, "sites": [["Mg", "2a", 0, 0, 0], ["Mg", "4i", 0.1577, 0, 0.6995], ["Co", "2d", 0, 0.5, 0.5], ["Co", "4i", 0.0365, 0, 0.3236], ["Co", "4i", 0.2166, 0, 0.3948], ["Co", "4i", 0.3179, 0, 0.0359], ["Co", "4i", 0.3788, 0, 0.7953], ["P", "4i", 0.1944, 0, 0.1318], ["P", "4i", 0.362, 0, 0.5455], ["P", "4i", 0.4593, 0, 0.2148]], "relaxed_in": "r²SCAN", "starting_structure": "a calculated one from the Alexandria database"}, "ground_state": {"method": "r²SCAN", "program": "our DFT code", "energy_above_hull_meV_per_atom": 64, "magnetic_order": "none"}, "notes_on_the_results": {"notes": ["Within 1.5 eV of the Fermi level the density of states, per eV and atom and averaged over about 0.1 eV, is highest (1.72) at −1.00 eV. Within 1.5 eV of the Fermi level it is lowest (0.32) at +0.40 eV."]}, "run_times": {"this_property": ["Our DFT code, r²SCAN single point with density of states (18 atoms, 500 k-points, 2,888-point k-mesh for the density of states): 89 s on 16 vCPUs (AMD EPYC)."]}}